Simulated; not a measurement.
{"formula": "Li2CeAgBi2", "space_group": "P-3m1", "property": "effective masses", "method": {"name": "r²SCAN without spin–orbit coupling or phonons, as the bare bands' conductivity masses, averaged over each edge's carriers at 300 K", "program": "The DFT code and BoltzTraP2 26.3.1", "known_error": "We have no test on magnets or on f bands, whose masses depend strongly on the functional."}, "notes": ["A carrier's mass is the harmonic mean over directions.", "The distance to the next band is the least at one k-point, among the states within 0.1 eV of the edge.", "The masses are averaged over magnetic domains.", "Spin–orbit coupling on its heavy atoms can change the masses markedly.", "The moments are held in their order, which a real crystal may have lost at 300 K. Another order, even of nearly the same energy, can halve or double a heavy mass.", "The remaining notes are on the crystal's structure and ground state.", "r²SCAN leaves the 4f electron of trivalent Ce at the Fermi level, which can make an insulator a metal. A partly filled 4f shell has several states in r²SCAN, and a calculation can end in one that is up to 0.1 eV per atom above the lowest.", "The ground state leaves out spin–orbit coupling, which may narrow or close its gap.", "In our tests on intermetallic compounds and pnictides of trivalent Ce, HSE06 narrowed the gap in over a third, and widened it in most others. So the gap in r²SCAN can be too wide as well as too narrow.", "r²SCAN can choose the wrong magnetic order, or give one to a crystal that really has none."], "caution": "Some of these results are doubtful; see the notes after them.", "structure": {"cell": {"a": 4.723, "c": 7.458}, "sites": [["Li", "2d", "1/3", "2/3", 0.3636], ["Ce", "1a", 0, 0, 0], ["Ag", "1b", 0, 0, 0.5], ["Bi", "2d", "1/3", "2/3", 0.7509]], "relaxed_in": "r²SCAN", "starting_structure": "a calculated one, made by putting other elements into a structure from the Materials Project or the Crystallography Open Database and relaxing it with the learned potential PET-OMat"}, "values": {"electron_mass_mₑ": 0.47, "electron_masses_by_direction_mₑ": {"in the ab plane": 0.42, "along c": 0.62}, "electron_density_of_states_mass_mₑ": 1.8, "effective_density_of_conduction_states_at_300_K_per_cm3": 6.1e+19, "distance_to_the_next_conduction_band_of_its_spin_eV": 0.0, "hole_mass_mₑ": 0.61, "hole_masses_by_direction_mₑ": {"in the ab plane": 0.84, "along c": 0.4}, "hole_density_of_states_mass_mₑ": 2.8, "effective_density_of_valence_states_at_300_K_per_cm3": 1.2e+20, "distance_to_the_next_valence_band_of_its_spin_eV": 0.04}, "ground_state": {"method": "r²SCAN", "program": "dft", "energy_above_hull_meV_per_atom": 25, "magnetic_order": "antiferromagnetic"}, "notes_on_the_results": {"notes": ["The conduction band may be cerium's 4f, which r²SCAN misplaces.", "The magnetic cell is twice as large as the crystal's primitive cell. That folds the bands, so the next band can be the same one, brought from another wavevector."]}, "run_times": {"this_property": ["r²SCAN single point with band energies, 8 runs (12 atoms, 378 k-points, spin-polarised): from 3.1 min (bands at 284 k-points) to 10 min (bands at 320 k-points) on 16 vCPUs, summing to 50 min.", "BoltzTraP2, band interpolation and Boltzmann transport (12 atoms, 20 bands, 840 irreducible k-points): 39 s on 4 vCPUs (AMD EPYC).", "Together these used 13 vCPU-hours."]}}